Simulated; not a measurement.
{"formula": "CaMgRu2Ge2", "space_group": "P4mm", "property": "orbital make-up of the electronic states", "method": {"name": "r²SCAN, with Löwdin's projections of the states", "program": "our DFT code", "known_error": "In our tests on 61 crystals, our DFT code and VASP agreed within 0.05 eV on a centre and 1 point on a share nine times in ten, but another choice of orbitals often changes a share by 10 to 60% of itself, and typically moves a centre by 0.1 eV, or by 0.3 for an early metal's d and 0.7 for a metal's p."}, "notes": ["Our DFT code projects the states on free atoms' orbitals, made orthogonal by Löwdin's method, and our own script averages over energy, so counts and shares are approximate.", "A shell's centre is the mean energy of the middle 80% of its filled states, over all its element's atoms, and its marks are the means around their 10% and 90% points. Its count includes its share of the bonds, so a formally empty shell has one too.", "Energies are from the Fermi level, and states are counted down to −12 eV, or −17 for Ge 4s and Ge 4p. A shell may have gaps between its marks, so its centre is a mean and needn't be a level. Weight in a distant band can pull a mark far out, and the centre too.", "Densities of states are of both spins, and are converged to about 5%, except beside narrow peaks and in dips. Those at the Fermi level are averaged over about 0.1 eV, so beside a steep edge they take in its tail.", "The rest of the states lies in shells that aren't named, such as most elements' outer s, or in no orbital, as between the atoms. Most metals' empty p shells aren't projected on, so their neighbours' counts and shares take in part of that weight.", "The empty d shell of Ca is projected on for the shares, and not for the counts.", "The d shell of Ca is wide enough to take in part of the neighbours' states, so its weight at the Fermi level can be too high."], "values": {"filled_shells": {"Ru 4d": {"electrons_per_atom": 7.7, "centre_eV": -2.07, "lower_mark_eV": -4.5, "upper_mark_eV": -0.5}, "Ge 4s": {"electrons_per_atom": 1.5, "centre_eV": -8.9, "lower_mark_eV": -9.8, "upper_mark_eV": -5.0}, "Ge 4p": {"electrons_per_atom": 3.2, "centre_eV": -3.05, "lower_mark_eV": -4.8, "upper_mark_eV": -0.8}}, "states_at_the_fermi_level_per_eV_per_atom": 0.4, "mean_states_per_eV_per_atom_in_ranges_from_the_fermi_level": {"−1.5 to 0 eV": 0.94, "−0.3 to 0 eV": 0.51, "0 to 0.3 eV": 0.22, "0 to 1.5 eV": 0.32}, "shares_at_the_fermi_level_percent": {"Ru 4d": 61, "Ge 4p": 23, "Ca 3d": 6, "Ge 4s": 2, "the rest": 8}, "states_at_the_fermi_level_per_eV_per_atom_of_its_element": {"Ca 3d": 0.15, "Ru 4d": 0.72, "Ge 4s": 0.022, "Ge 4p": 0.27}}, "structure": {"cell": {"a": 4.251, "c": 6.291}, "sites": [["Ca", "1a", 0, 0, 0], ["Mg", "1b", 0.5, 0.5, 0.3657], ["Ru", "2c", 0.5, 0, 0.6644], ["Ge", "1a", 0, 0, 0.4765], ["Ge", "1b", 0.5, 0.5, 0.8763]], "relaxed_in": "r²SCAN", "starting_structure": "a calculated one from the Open Quantum Materials Database"}, "ground_state": {"method": "r²SCAN", "program": "our DFT code", "energy_above_hull_meV_per_atom": 16, "magnetic_order": "none"}, "notes_on_the_results": {"notes": ["Within 1.5 eV of the Fermi level the density of states, per eV and atom and averaged over about 0.1 eV, is highest (1.51) at −1.10 eV. It stays above half of that from −1.28 to −0.38 eV. Within 1.5 eV of the Fermi level it is lowest (0.16) at +0.25 eV."]}, "run_times": {"this_property": ["Our DFT code, r²SCAN single point with density of states, 2 runs (6 atoms, 384 k-points, 2,816-point k-mesh for the density of states): 44 to 46 s each on 4 vCPUs (AMD EPYC).", "Of these, the runs added for the analysis of the shells (methods run: r²SCAN) used 2.9 vCPU-minutes.", "Of these, the runs added for the analysis of the Fermi level (methods run: r²SCAN) used 3.1 vCPU-minutes.", "A calculation may also rest on runs that weren't added for it."]}}